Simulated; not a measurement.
{"formula": "Mn4CrSe8", "space_group": "R-3m", "property": "relaxed structure and formation energy", "method": {"name": "r²SCAN", "program": "dft", "known_error": "On magnetic metals in our tests, it missed measured formation enthalpies by 0.08 eV per atom and volumes by 2% on average. Its competing phases and elements may have used any of our builds. Put on one zero, their energies agreed within 0.13 meV per atom in nine of ten, but about one magnetic run in fifty ended in another state."}, "notes": ["A learned potential took the relaxation's first steps, and DFT finished it. No distortion of lower symmetry was looked for, except any that an order of spins or orbitals brings, so the crystal may be unstable against one.", "The hull is built from a list of measured and predicted phases of these elements, in the same method. Most of those were relaxed by a learned potential and then loosely by DFT, which in a few left the potential's cell as it was.", "In our tests the cohesive energies of 22 transition metals missed by 0.4 eV per atom on average, and a compound carries its elements' errors in proportion.", "The states at the Fermi level are averaged over about 0.1 eV.", "A label such as Mn1 counts that element's sites, in the structure's order.", "Our list of phases has no other structure of this formula, so none was compared.", "Without a U, r²SCAN can turn an insulating sulfide or selenide with moments into a metal, as r²SCAN did GaV₄S₈ in our tests, though most such metals had no gap in HSE06 either.", "r²SCAN can give a metal moments that are too large, or that the real one lacks, and can choose the wrong order."], "caution": "Some of these results are doubtful; see the notes after them.", "values": {"formation_energy_eV_per_atom": -0.743, "energy_above_hull_meV_per_atom": 34, "cohesive_energy_eV_per_atom": 3.56, "band_gap_eV": 0.0, "states_at_fermi_level_per_eV_per_atom": 0.3, "unenhanced_sommerfeld_coefficient_mJ_per_K2_per_mol_of_atoms": 0.7, "density_g_per_cm3": 5.38, "volume_Å3_per_atom": 21.45, "magnetic_order": "ferromagnetic", "kind_of_order_is_decided_in_this_method": true, "net_moment_μB_per_formula_unit": 18.0, "dimensions_of_bonding": 3, "is_polar": false, "nearest_neighbours_Å": {"Mn–Se": 2.52, "Cr–Se": 2.56}, "neighbours": {"Mn1": "6 Se at 2.63 Å [MnSe₆ octahedron]", "Mn2": "6 Se (2 at 2.52 and 4 at 2.54 Å) [MnSe₆ octahedron]", "Cr": "6 Se at 2.56 Å [CrSe₆ octahedron, angles 87 to 93°]", "Se1": "3 Mn at 2.52 Å", "Se2": "3 Mn (2 at 2.54 and 1 at 2.63 Å) and 1 Cr at 2.56 Å"}, "shortest_distances_of_other_pairs_Å": {"Mn–Mn": 3.65, "Mn–Cr": 3.68}, "lowest_mixture_of_other_formulas": [{"formula": "MnSe2", "space_group": "P-3m1", "share_of_atoms": 0.577, "formation_energy_eV_per_atom": -0.675, "structure_is_by_analogy": true}, {"formula": "MnCr2Se4", "space_group": "Fd-3m", "share_of_atoms": 0.269, "formation_energy_eV_per_atom": -0.9, "structure_is_by_analogy": true}, {"formula": "MnSe", "space_group": "F-43m", "share_of_atoms": 0.154, "formation_energy_eV_per_atom": -0.94, "structure_is_from": "the Materials Project"}], "energy_above_that_mixture_meV_per_atom": 34}, "structure": {"cell": {"a": 7.297, "c": 18.141}, "sites": [["Mn", "3a", 0, 0, 0], ["Mn", "9e", 0.5, 0, 0], ["Cr", "3b", 0, 0, 0.5], ["Se", "6c", 0, 0, 0.2573], ["Se", "18h", 0.1608, 0.8392, 0.586]], "relaxed_in": "r²SCAN", "before_relaxation": {"source": "a calculated one from the Alexandria database", "space_group": "R-3m", "cell": {"a": 7.232, "c": 18.443}, "sites": [["Mn", "3a", 0, 0, 0], ["Mn", "9e", 0.5, 0, 0], ["Cr", "3b", 0, 0, 0.5], ["Se", "6c", 0, 0, 0.2588], ["Se", "18h", 0.1604, 0.8396, 0.5875]]}}, "notes_on_the_results": {"notes": ["Through its 6 Se, Mn1 shares edges with 6 Mn, and corners with 6 Cr. Through its 6 Se, Mn2 shares edges with 6 Mn and 2 Cr. Through its 6 Se, Cr shares edges with 6 Mn, and corners with 6 Mn.", "The formation energy is relative to antiferromagnetic δ-Mn (lower in r²SCAN than its usual form), antiferromagnetic bcc Cr and trigonal Se.", "The MnSe₂ in the mixture lies 46 meV per atom below a measured form, which is in space group Pa-3 (COD 1010097).", "The MnSe in the mixture lies 40 meV per atom below its usual form, which is in space group Fm-3m (COD 1541251).", "The relaxed crystal is itself among the listed phases, one from Alexandria.", "The Mn ions lie on a symmetry axis and, by a rough count from the net moment, may have their d level partly filled, and no run started from a Jahn–Teller distortion that alternates from ion to ion. So r²SCAN could have missed a gap that needs such a distortion, or an order of the orbitals or charges."]}, "run_times": {"relaxation_and_ground_state": ["The learned potential PET-OMat, first guess at the structure, which DFT may not use (13 atoms): 9 s on 4 vCPUs (Intel Xeon).", "r²SCAN single point, 7 runs (spin-polarised): from 17 s (13 atoms, 50 k-points) to 2.8 min (26 atoms, 98 k-points, light settings) on 4 vCPUs, summing to 5.0 min.", "r²SCAN single point, 6 runs (spin-polarised): from 21 s to 53 s (both of those: 13 atoms, 196 k-points, light settings) on 16 vCPUs, summing to 3.0 min.", "r²SCAN single point (13 atoms, 7×7×7 k-mesh, spin-polarised): 4 s on one H100 GPU.", "r²SCAN relaxation (13 atoms, 162 k-points, spin-polarised, 5 steps): 51 s on 4 vCPUs (Intel Xeon 6975P-C).", "r²SCAN relaxation (13 atoms, 5×5×5 k-mesh, spin-polarised, 4 steps): 27 s on 16 vCPUs (AMD EPYC).", "r²SCAN single point with band energies (13 atoms, 7×7×7 k-mesh, bands at 101 k-points, spin-polarised): 2.3 min on 4 vCPUs (Intel Xeon Platinum 8259CL).", "r²SCAN single point with band energies (13 atoms, 7×7×7 k-mesh, bands at 3 k-points, spin-polarised): 13 s on 16 vCPUs (AMD EPYC).", "Together these used 92 vCPU-minutes and 4 s of an H100."]}}